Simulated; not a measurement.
{"material": "amorphous Sb₃₁As₁₂Se₅₂Te₅", "nominal_atomic_percent": {"As": 12.0, "Sb": 31.0, "Se": 52.0, "Te": 5.0}, "how_its_cells_were_made": "A learned potential (a NEP) cooled 6 melts of about 100 atoms (starting temperature 1200 K) at 0.7 to 2.1 K/ps, under 0.3 GPa, and another, PET-MAD, annealed them. VASP, in r²SCAN+rVV10 without spin, then relaxed each glass's atoms and volume at 0 K. The melts were cooled under a load, which was chosen to bring six trial glasses near their measured densities. So fast a quench leaves more disorder than a real glass has, and the composition may really crystallise or unmix.", "cells": 6, "density": {"method": "The volume that VASP's r²SCAN+rVV10 gave after the learned potential's quench.", "known_error": "It was about 4% under the measured density in 32 chalcogenide glasses and films.", "g_per_cm3": 5.11}, "thermal_conductivity": {"method": "Calculated by the harmonic theory of Allen and Feldman, in r²SCAN+rVV10 without spin, by our plane-wave PAW DFT code. That relaxed each cell's atoms again at its volume, to 0.003 eV/Å, and found its force constants by perturbation theory, at 300 eV and Γ. They were interpolated to 4×4×4 wavevectors, with the long-ranged forces of the Born charges. A mode's diffusivity sums its couplings to the others by the heat flux, and we gave that sum's delta function a Gaussian's standard deviation of 0.32 to 0.34 meV, which is four spacings of the lower half of the modes. The modes have Bose–Einstein statistics, and the structure is frozen at every temperature. Anharmonicity, the long free paths of sound waves, any electrons' heat and a film's interfaces are left out.", "known_error": "It usually reads low, and it failed its check on changes. For about 35 chalcogenide glasses and films at room temperature, it gave a median of about 0.75 of the measured value, and 0.6 to 1.15 for eight in ten. Most bulk selenides read about 0.7, as did Ge₂Sb₂Te₅, the best-measured film, while one laboratory's films and two Te-rich glasses mostly read high. It followed the changes among bulk Ge–Ga–Se glasses, but among like tellurides it did worse than assuming none. Other temperatures are unchecked, and many such glasses soften or crystallise below 600 K.", "numerical_tests": "In tests on about ten chalcogenide cells, another k-point moved the value at 300 K by up to 4%, and the recommended 500 eV by about 1% at most. Leaving out the Born charges' forces lowered it by 2 to 6%. VASP's force constants, with our own sum, gave 7% more in one cell. Twice the atoms moved GeSe₂'s by −1 ± 3%.", "cautions": ["Some of these results are doubtful; see the notes after them."], "at_300_k_w_per_m_k": 0.163, "its_standard_error_over_the_cells": 0.002, "by_cell_at_300_k_w_per_m_k": {"1": 0.167, "2": 0.159, "3": 0.159, "4": 0.166, "5": 0.157, "6": 0.168}, "thermal_diffusivity_at_300_k_mm2_per_s": 0.125, "by_temperature_w_per_m_k": {"100 K": 0.147, "150 K": 0.156, "200 K": 0.16, "250 K": 0.162, "300 K": 0.163, "400 K": 0.164, "500 K": 0.164, "600 K": 0.165}, "notes_on_the_results": {"cautions": ["In cells 1, 2, 4 and 6, some interpolated modes away from Γ are imaginary, and are left out."]}}, "minimum_thermal_conductivity": {"method": "Cahill and Pohl's formula, for comparison, with the speeds of sound from Voigt's averages of VASP's r²SCAN+rVV10 elastic constants. For those a learned potential proposed how the ions follow a strain.", "known_error": "It reads high. For about 35 chalcogenides, the value at 300 K was a median 1.3 times the measured one, and 1.1 to 2.1 for eight in ten. Such cells' Young's moduli average about 14% under the measured ones, so the speeds are probably a little low.", "longitudinal_and_transverse_speeds_km_per_s": [2.18, 1.15], "at_300_k_w_per_m_k": 0.25, "at_high_temperature_w_per_m_k": 0.25}, "thermodynamics": {"method": "Our harmonic sums over the same r²SCAN+rVV10 modes of our DFT code, at constant volume.", "known_error": "They weren't checked against measurements. They leave out anharmonicity, expansion, the glass transition and the configurational entropy.", "heat_capacity_j_per_g_k": {"100 K": 0.201, "150 K": 0.231, "200 K": 0.245, "250 K": 0.251, "300 K": 0.255, "400 K": 0.259, "500 K": 0.261, "600 K": 0.262}, "vibrational_entropy_at_300_k_j_per_k_and_mole_of_atoms": 44.9, "zero_point_energy_mev_per_atom": 22.3}, "vibrations": {"method": "Our sums over the same harmonic r²SCAN+rVV10 modes and Allen–Feldman diffusivities of our DFT code, with the cells pooled. A participation ratio is 1 where all atoms share a mode's energy equally.", "known_error": "They weren't checked against measurements. In four cells of various glasses, VASP's wavenumbers agreed within about 5 cm⁻¹ (root mean square). So small a cell describes the lowest band poorly, and overstates a localised mode's participation ratio.", "columns": ["per cent of the modes", "their mean diffusivity in mm²/s", "per cent of the conductivity at 300 K", "their mean participation ratio at Γ", "per cent of the infrared intensity at Γ, by the Born charges of every cell"], "by_wavenumber_per_cm": {"0 to 20": [3.1, 0.483, 12.3, 0.4, 0.6], "20 to 40": [10.1, 0.285, 23.8, 0.49, 2.4], "40 to 60": [12.8, 0.193, 20.4, 0.48, 4.8], "60 to 80": [12.7, 0.144, 15.1, 0.46, 6.2], "80 to 100": [11.1, 0.109, 9.9, 0.41, 8.5], "100 to 120": [7.9, 0.072, 4.6, 0.29, 7.4], "120 to 140": [4.1, 0.041, 1.3, 0.14, 7.9], "140 to 160": [3.6, 0.049, 1.4, 0.11, 11.9], "160 to 180": [6.0, 0.06, 2.8, 0.18, 17.7], "180 to 200": [9.1, 0.062, 4.4, 0.23, 15.5], "200 to 220": [9.7, 0.042, 3.1, 0.22, 8.7], "220 to 240": [5.3, 0.019, 0.8, 0.1, 4.6], "240 to 260": [3.6, 0.008, 0.2, 0.06, 3.1], "260 to 280": [1.0, 0.004, 0.0, 0.04, 0.7], "280 to 300": [0.1, 0.001, 0.0, 0.02, 0.1]}}, "dielectric_response": {"method": "Perturbation theory in r²SCAN+rVV10 by our DFT code, on one shifted k-point, with the ions' part from the harmonic modes at Γ. One soft mode can dominate that part in a cell, so these are medians over every cell.", "known_error": "These weren't checked against measurements, and defect levels in a quenched cell's gap can inflate them. In 99 chalcogenide cells the electronic constant was a median 6% above that of a method in VASP, and the static one 9%. In cells 1, 2, 4 and 5, the program warned that the k-points may be too few for this response.", "electronic_dielectric_constant": 10.8, "static_dielectric_constant": 25.7, "mean_born_charges_e": {"As": 1.3, "Sb": 3.08, "Se": -1.98, "Te": -1.58}}, "notes_on_the_results": {"remarks": ["1 of the 6 melts showed Bragg peaks at first, and ended amorphous only when cooled again, faster."]}, "run_times": ["r²SCAN+rVV10 relaxation, perturbation theory with a field and Allen–Feldman sums in our DFT code, 6 runs (98 to 102 atoms): 1,064 to 1,277 s each on 16 vCPUs (AMD EPYC)."]}